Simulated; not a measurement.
{"formula": "FeGe", "space_group": "P2_13", "property": "relaxed structure and ground state", "method": {"name": "AM05", "program": "VASP 6.6.1", "in_general": "The crystal is relaxed with density functional theory in VASP, a plane-wave PAW code, using AM05, a GGA functional, with spin. DFT starts from a learned potential's guess (PET-MAD or PET-OMat) where that lies near the starting structure, and from the starting structure too where the guess goes far. A few collinear magnetic orders are tried wherever a moment survives, and the relaxation keeps the starting symmetry unless such an order lowers it. All this is at 0 K, for perfectly ordered crystals, without zero-point energy, spin–orbit coupling, a Hubbard U or long-range dispersion forces. VASP gives the energies, forces and stresses, and our own optimiser moves the atoms and the cell, with the stress corrected for the finite cutoff."}, "structure": {"cell": {"a": 4.587}, "sites": [["Fe", "4a", 0.1131, 0.1131, 0.1131], ["Ge", "4a", 0.4078, 0.4078, 0.4078]], "relaxed_in": "AM05", "starting_structure": "a measured one from the Crystallography Open Database", "before_relaxation": {"space_group": "P2_13", "cell": {"a": 4.689}, "sites": [["Fe", "4a", 0.115, 0.115, 0.115], ["Ge", "4a", 0.408, 0.408, 0.408]]}}, "values": {"volume_Å3_per_atom": 12.07, "density_g_per_cm3": 8.84, "formation_energy_eV_per_atom": -0.199, "band_gap_eV": 0.0, "magnetic_order": "ferromagnetic", "net_spin_moment_μB_per_formula_unit": 1.01, "largest_atomic_spin_moment_μB": 1.09}, "measured": ["Measured at an unlisted temperature: a = 4.689 Å (Lebech et al., Journal of Physics: Condensed Matter 1, 6105, 1989; COD 1524803). The relaxed volume is 6.4% smaller. In the measured cell, the relaxed fractional coordinates put every atom within 0.02 Å of its measured place."], "notes_on_the_results": {"notes": ["Relaxed FeGe: space group P2_13, 8 atoms in the primitive cell, 12.07 Å³ per atom, 8.84 g/cm³", "Neighbours: Fe has 7 Ge (1 at 2.34, 3 at 2.39 and 3 at 2.57 Å) and 6 Fe at 2.81 Å. Ge has 7 Fe (1 at 2.34, 3 at 2.39 and 3 at 2.57 Å) and 6 Ge at 2.84 Å.", "Formation energy: −0.199 eV per atom, from hcp Fe (space group P6_3/mmc, antiferromagnetic in AM05, unlike the real metal; AM05 puts this form 46 meV per atom lower than bcc Fe) and Ge (space group Fd-3m).", "Magnetism: ferromagnetic, with a net moment of 1.01 μB per formula unit (μ₀M = 0.488 T). The moments within atomic spheres, whose radii are about 0.4 of each atom's shortest bond and so grow with it, are Fe 1.09, Ge −0.04 μB.", "This is the lowest state found from 14 collinear starts. On the structure relaxed from parallel spins, rougher runs with fewer k-points give the states these energies in meV per Fe, by the share of Fe–Fe pairs that are opposed: parallel, 0; 1/3 at 2.81 Å, 2/3 at 4.18 Å and 1/3 at 4.41 Å (0.6 to 1.1 μB on Fe), +30; 1/3 at 2.81 Å, 1/3 at 4.18 Å and 2/3 at 4.41 Å (0.6 to 1.0 μB on Fe), +30; 1/3 at 2.81 Å, 2/3 at 4.18 Å and 2/3 at 4.41 Å (0.5 to 0.9 μB on Fe), +30. With each relaxed and with the full k-points, the best other state, which has no moments, lies 25 meV per Fe higher. The list leaves out the state without moments, which lies at +33.", "Band gap (AM05): none, so it is a metal. The density of states at the Fermi level, averaged over about 0.1 eV, is 0.79 per eV per atom. Its spin polarisation is 80%, in favour of the minority spin."]}, "run_times": {"this_calculation": ["VASP, AM05 single point, 10 runs (8 atoms): from 39 s (250 k-points, light settings) to 1.7 min (250 k-points, spin-polarised, light settings) on 16 vCPUs, summing to 10 min.", "VASP, AM05 single point, 11 runs (16 atoms, spin-polarised): from 2.1 min (5×5×5 k-mesh, light settings) to 25 min (216 k-points) on 32 vCPUs, summing to 77 min.", "The learned potential PET-OMat, finite-difference Hessian to precondition DFT's relaxation, 4 runs: from 7 s to 9 s (both of those: 8 atoms) on 4 vCPUs (Intel Xeon), summing to 32 s.", "VASP, AM05 relaxation, 2 runs (8 atoms, 250 k-points, 4 steps): 1.9 min and 3.5 min (spin-polarised) on 16 vCPUs (Intel Xeon).", "VASP, AM05 relaxation, 2 runs (16 atoms, 100 k-points, spin-polarised): 27 min (4 steps) and 46 min (5 steps) on 32 vCPUs.", "VASP, AM05 single point with band energies (8 atoms, 432 k-points, bands at 69 k-points, spin-polarised): 2.8 min on 16 vCPUs (AMD EPYC).", "Together these used 85 vCPU-hours."]}}